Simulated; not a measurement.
{"formula": "Cd(CH4N2S)2(SCN)2", "space_group": "P-1", "property": "phonon spectrum", "method": {"name": "harmonic phonons by finite displacements in r²SCAN+rVV10", "program": "The DFT code for the forces and phonopy 4.13 for the interpolation, with our own scripts for the force constants and sums", "known_error": "In our tests of r²SCAN on insulators without moments, the highest optical frequency at Γ, without any longitudinal shift, was typically 1.3% from the measured one (91 crystals) and the entropy at 298 K 1.2% (62), with nine in ten within about 6 and 4%, but one soft polar mode was 30% too low."}, "notes": ["The force constants are from frozen waves at 8 distinct wavevectors, on a superlattice that is at least 7 Å across.", "The LO–TO splitting is from Born charges and ε∞ found by perturbation theory with r²SCAN.", "The optical frequencies at Γ are without the shift of the longitudinal modes.", "The sums over the modes are given whether or not the crystal survives to each temperature, and leave out anharmonicity and thermal expansion.", "An instability between the calculated wavevectors could be missed, as could a weak one to a uniform strain.", "The Debye temperature is that of a Debye spectrum with the same mean frequency, and can lie far from the usual one, which rests on the sound waves.", "The dispersion's lines are in the reciprocal axes of the conventional cell, and run from Γ up to the wave that doubles the primitive cell. A point with * is interpolated, which is least sure for the lowest branches, and can make a real mode imaginary. At ζ = 0 the longitudinal modes have their shift for that direction. On a superlattice under 10 Å across, a low mode with * can be off by half or more, as one was in our test of HfVGe. Here the interpolation may well make the lowest modes too soft.", "Wavevectors q are in the reciprocal axes of the conventional cell.", "The remaining notes are on the crystal's structure and ground state.", "The gap in r²SCAN+rVV10 is typically 20 to 30% too narrow, by our tests."], "caution": "Some of these results are doubtful; see the notes after them.", "structure": {"cell": {"a": 3.998, "b": 7.496, "c": 10.043, "alpha": 84.97, "beta": 80.49, "gamma": 77.17}, "sites": [["Cd", "1a", 0, 0, 0], ["C", "2i", 0.1022, 0.8257, 0.3099], ["C", "2i", 0.2326, 0.3107, 0.1927], ["N", "2i", 0.0348, 0.0872, 0.7773], ["N", "2i", 0.0279, 0.5462, 0.7868], ["N", "2i", 0.364, 0.216, 0.2959], ["H", "2i", 0.1279, 0.5029, 0.6929], ["H", "2i", 0.1229, 0.4707, 0.8665], ["H", "2i", 0.2489, 0.2432, 0.3921], ["H", "2i", 0.4409, 0.8965, 0.72], ["S", "2i", 0.2825, 0.7063, 0.431], ["S", "2i", 0.3946, 0.2527, 0.0272]], "relaxed_in": "r²SCAN+rVV10", "starting_structure": "a measured one from the Crystallography Open Database"}, "values": {"has_imaginary_modes": null, "highest_frequency_cm-1": 3556, "optical_frequencies_at_gamma_cm-1": [42, 69, 70, 74, 91, 92, 100, 110, 120, 128, 129, 135, 137, 151, 160, 162, 173, 173, 180, 192, 221, 243, 415, 426, 459, 460, 469, 477, 489, 498, 507, 509, 532, 542, 558, 572, 612, 617, 712, 716, 766, 768, 837, 840, 1073, 1074, 1134, 1135, 1415, 1420, 1545, 1555, 1640, 1650, 1652, 1661, 2089, 2098, 3348, 3355, 3415, 3427, 3481, 3491, 3549, 3553], "highest_longitudinal_frequency_at_gamma_cm-1": 3556, "frequencies_at_zone_boundary_cm-1": {"q = (0, 0, 1/2)": [22, 33, 39, 58, 60, 70, 74, 85, 89, 96, 113, 118, 120, 130, 130, 146, 153, 161, 162, 170, 178, 179, 195, 221, 253, 415, 426, 460, 460, 469, 475, 488, 499, 506, 509, 534, 542, 556, 572, 612, 616, 715, 716, 767, 767, 838, 839, 1071, 1077, 1134, 1134, 1416, 1431, 1548, 1554, 1645, 1646, 1658, 1659, 2100, 2112, 3355, 3355, 3415, 3427, 3480, 3498, 3553, 3556], "q = (0, 1/2, 1/2)": [31, 36, 50, 57, 62, 65, 76, 83, 90, 101, 111, 112, 124, 129, 133, 142, 156, 158, 171, 174, 180, 184, 194, 221, 245, 416, 425, 457, 465, 470, 477, 491, 500, 509, 509, 538, 541, 557, 574, 612, 615, 711, 716, 766, 767, 837, 840, 1070, 1076, 1134, 1136, 1410, 1431, 1546, 1554, 1649, 1651, 1652, 1665, 2084, 2115, 3350, 3364, 3415, 3434, 3480, 3498, 3551, 3553], "q = (0, 1/2, 0)": [34, 40, 43, 59, 62, 65, 72, 83, 95, 104, 108, 116, 120, 124, 128, 146, 160, 161, 171, 172, 180, 182, 201, 221, 243, 416, 426, 456, 463, 469, 480, 492, 501, 506, 518, 533, 542, 559, 574, 613, 614, 712, 716, 766, 767, 838, 839, 1071, 1074, 1134, 1136, 1407, 1428, 1546, 1553, 1642, 1655, 1655, 1670, 2091, 2106, 3358, 3358, 3415, 3438, 3481, 3495, 3549, 3554], "q = (1/2, 0, 1/2)": [39, 50, 61, 65, 77, 78, 96, 97, 103, 111, 114, 116, 122, 128, 136, 139, 157, 161, 168, 171, 173, 187, 196, 225, 240, 416, 426, 463, 466, 471, 477, 497, 500, 506, 523, 550, 560, 591, 592, 630, 634, 711, 712, 757, 760, 836, 839, 1071, 1075, 1133, 1134, 1396, 1413, 1554, 1563, 1642, 1648, 1656, 1662, 2087, 2088, 3349, 3356, 3414, 3424, 3480, 3486, 3549, 3549], "q = (1/2, 0, 0)": [48, 56, 58, 64, 74, 85, 88, 98, 102, 107, 114, 119, 124, 130, 134, 142, 157, 160, 162, 174, 175, 186, 196, 224, 240, 416, 426, 466, 466, 471, 473, 497, 498, 505, 521, 538, 577, 593, 596, 629, 631, 711, 711, 755, 761, 837, 838, 1071, 1075, 1133, 1134, 1397, 1412, 1556, 1562, 1645, 1646, 1656, 1661, 2087, 2089, 3351, 3354, 3413, 3425, 3480, 3486, 3549, 3549], "q = (1/2, 1/2, 1/2)": [49, 50, 53, 66, 69, 74, 89, 94, 95, 104, 118, 128, 130, 131, 131, 137, 156, 161, 167, 180, 182, 183, 198, 223, 240, 416, 426, 456, 462, 474, 474, 496, 497, 509, 520, 548, 559, 586, 608, 630, 650, 707, 712, 753, 756, 837, 837, 1070, 1075, 1133, 1134, 1400, 1409, 1555, 1562, 1642, 1648, 1656, 1663, 2086, 2088, 3351, 3354, 3412, 3420, 3480, 3486, 3548, 3550], "q = (1/2, 1/2, 0)": [49, 49, 56, 62, 63, 75, 86, 99, 102, 108, 109, 121, 129, 133, 138, 139, 154, 160, 170, 179, 181, 185, 196, 224, 240, 416, 426, 456, 462, 472, 475, 495, 497, 508, 521, 538, 572, 589, 611, 631, 647, 708, 712, 754, 755, 835, 839, 1071, 1074, 1133, 1134, 1403, 1406, 1555, 1563, 1645, 1645, 1655, 1665, 2086, 2089, 3349, 3356, 3412, 3420, 3480, 3486, 3549, 3549]}, "dispersion_cm-1": {"(ζ, 0, 0)": {"ζ = 0": [0, 0, 0, 43, 70, 74, 75, 91, 93, 100, 110, 125, 128, 129, 137, 144, 151, 160, 162, 173, 173, 180, 211, 221, 245, 415, 426, 460, 460, 469, 477, 492, 498, 507, 532, 537, 557, 558, 572, 612, 617, 712, 716, 766, 770, 837, 840, 1073, 1074, 1134, 1135, 1415, 1420, 1546, 1555, 1640, 1650, 1661, 1664, 2096, 2098, 3355, 3356, 3415, 3431, 3481, 3501, 3549, 3553], "ζ = 1/4*": [27, 48, 50, 62, 67, 73, 82, 88, 96, 100, 110, 120, 131, 135, 139, 145, 150, 158, 167, 171, 175, 186, 198, 223, 243, 416, 425, 457, 465, 474, 476, 494, 499, 509, 523, 537, 571, 576, 583, 620, 626, 711, 714, 761, 766, 836, 840, 1071, 1075, 1133, 1135, 1405, 1417, 1551, 1558, 1643, 1649, 1659, 1661, 2089, 2094, 3352, 3356, 3414, 3427, 3480, 3494, 3549, 3551], "ζ = 1/2": [48, 56, 58, 64, 74, 85, 88, 98, 102, 107, 114, 119, 124, 130, 134, 142, 157, 160, 162, 174, 175, 186, 196, 224, 240, 416, 426, 466, 466, 471, 473, 497, 498, 505, 521, 538, 577, 593, 596, 629, 631, 711, 711, 755, 761, 837, 838, 1071, 1075, 1133, 1134, 1397, 1412, 1556, 1562, 1645, 1646, 1656, 1661, 2087, 2089, 3351, 3354, 3413, 3425, 3480, 3486, 3549, 3549]}, "(0, ζ, 0)": {"ζ = 0": [0, 0, 0, 42, 70, 70, 74, 91, 92, 100, 112, 124, 128, 129, 135, 137, 157, 161, 162, 173, 174, 180, 212, 221, 243, 415, 427, 460, 461, 469, 477, 494, 498, 507, 517, 532, 543, 558, 572, 612, 617, 713, 716, 766, 768, 837, 840, 1073, 1074, 1134, 1135, 1415, 1420, 1547, 1555, 1640, 1650, 1661, 1667, 2098, 2102, 3355, 3361, 3415, 3436, 3481, 3496, 3549, 3553], "ζ = 1/4*": [22, 24, 41, 44, 66, 70, 73, 86, 95, 98, 110, 118, 123, 129, 134, 141, 159, 161, 165, 174, 177, 181, 206, 221, 243, 415, 426, 458, 462, 469, 478, 493, 500, 507, 517, 532, 542, 559, 573, 612, 616, 712, 716, 766, 768, 837, 840, 1072, 1074, 1134, 1135, 1410, 1425, 1546, 1554, 1641, 1652, 1659, 1669, 2094, 2104, 3356, 3360, 3415, 3437, 3481, 3496, 3549, 3553], "ζ = 1/2": [34, 40, 43, 59, 62, 65, 72, 83, 95, 104, 108, 116, 120, 124, 128, 146, 160, 161, 171, 172, 180, 182, 201, 221, 243, 416, 426, 456, 463, 469, 480, 492, 501, 506, 518, 533, 542, 559, 574, 613, 614, 712, 716, 766, 767, 838, 839, 1071, 1074, 1134, 1136, 1407, 1428, 1546, 1553, 1642, 1655, 1655, 1670, 2091, 2106, 3358, 3358, 3415, 3438, 3481, 3495, 3549, 3554]}, "(0, 0, ζ)": {"ζ = 0": [0, 0, 0, 42, 69, 70, 74, 91, 93, 100, 113, 120, 128, 129, 136, 137, 153, 161, 162, 173, 173, 180, 193, 221, 255, 415, 426, 459, 460, 469, 478, 489, 498, 507, 509, 532, 542, 558, 572, 612, 617, 715, 716, 766, 768, 837, 840, 1073, 1074, 1134, 1135, 1415, 1431, 1547, 1555, 1640, 1650, 1657, 1661, 2098, 2114, 3355, 3355, 3415, 3427, 3481, 3498, 3553, 3556], "ζ = 1/4*": [14, 22, 37, 41, 64, 71, 75, 88, 91, 99, 113, 120, 124, 129, 131, 144, 153, 161, 162, 171, 176, 180, 194, 221, 254, 415, 426, 459, 460, 469, 477, 488, 499, 507, 509, 533, 542, 557, 572, 612, 616, 715, 716, 767, 768, 837, 840, 1072, 1076, 1134, 1135, 1415, 1431, 1548, 1554, 1642, 1649, 1657, 1661, 2099, 2113, 3355, 3355, 3415, 3427, 3481, 3498, 3553, 3556], "ζ = 1/2": [22, 33, 39, 58, 60, 70, 74, 85, 89, 96, 113, 118, 120, 130, 130, 146, 153, 161, 162, 170, 178, 179, 195, 221, 253, 415, 426, 460, 460, 469, 475, 488, 499, 506, 509, 534, 542, 556, 572, 612, 616, 715, 716, 767, 767, 838, 839, 1071, 1077, 1134, 1134, 1416, 1431, 1548, 1554, 1645, 1646, 1658, 1659, 2100, 2112, 3355, 3355, 3415, 3427, 3480, 3498, 3553, 3556]}}, "density_of_states": {"bin_width_cm-1": 200, "percent_of_modes": [33, 3, 20, 9, 3, 6, 0, 5, 6, 0, 3, 0, 0, 0, 0, 0, 3, 9]}, "mean_frequency_cm-1": 939, "mean_frequency_by_element_cm-1": {"Cd": 95, "C": 829, "N": 621, "H": 1687, "S": 240}, "debye_temperature_of_the_mean_frequency_K": 1801, "widest_gap_cm-1": 1222, "branch_groups": [{"branches": 24, "range_cm-1": [0, 225], "kinetic_energy_percent": {"S": 38, "N": 37, "Cd": 12}}, {"branches": 1, "range_cm-1": [240, 255], "kinetic_energy_percent": {"N": 42, "Cd": 21, "C": 19, "S": 17}}, {"branches": 1, "range_cm-1": [414, 418], "kinetic_energy_percent": {"N": 43, "S": 27, "H": 18, "C": 12}}, {"branches": 1, "range_cm-1": [424, 428], "kinetic_energy_percent": {"N": 43, "S": 28, "H": 16, "C": 13}}, {"branches": 4, "range_cm-1": [449, 480], "kinetic_energy_percent": {"C": 34, "N": 28, "H": 24, "S": 14}}, {"branches": 10, "range_cm-1": [488, 650], "kinetic_energy_percent": {"H": 53, "C": 30, "N": 14}}, {"branches": 2, "range_cm-1": [707, 718], "kinetic_energy_percent": {"N": 27, "S": 26, "C": 25, "H": 22}}, {"branches": 2, "range_cm-1": [753, 771], "kinetic_energy_percent": {"H": 86, "C": 12}}, {"branches": 2, "range_cm-1": [835, 840], "kinetic_energy_percent": {"N": 40, "S": 39, "C": 20}}, {"branches": 2, "range_cm-1": [1070, 1077], "kinetic_energy_percent": {"H": 78, "N": 22}}, {"branches": 2, "range_cm-1": [1133, 1136], "kinetic_energy_percent": {"H": 50, "N": 45}}, {"branches": 2, "range_cm-1": [1396, 1433], "kinetic_energy_percent": {"C": 52, "H": 30, "N": 17}}, {"branches": 2, "range_cm-1": [1545, 1563], "kinetic_energy_percent": {"H": 56, "C": 40}}, {"branches": 4, "range_cm-1": [1640, 1672], "kinetic_energy_percent": {"H": 62, "N": 23, "C": 15}}, {"branches": 2, "range_cm-1": [2084, 2126], "kinetic_energy_percent": {"C": 61, "N": 38}}, {"branches": 2, "range_cm-1": [3348, 3369], "kinetic_energy_percent": {"H": 96}}, {"branches": 2, "range_cm-1": [3412, 3439], "kinetic_energy_percent": {"H": 95}}, {"branches": 2, "range_cm-1": [3479, 3509], "kinetic_energy_percent": {"H": 90}}, {"branches": 2, "range_cm-1": [3548, 3556], "kinetic_energy_percent": {"H": 91}}], "zero_point_energy_meV_per_atom": 174.6, "vibrational_free_energy_meV_per_atom": {"50 K": 174, "100 K": 172, "200 K": 162, "298 K": 147, "600 K": 76, "1000 K": -61}, "vibrational_entropy_J_per_K_mol_atoms": {"50 K": 2.4, "100 K": 6.2, "200 K": 12.2, "298 K": 17.0, "600 K": 27.9, "1000 K": 37.7}, "isochoric_heat_capacity_J_per_K_mol_atoms": {"50 K": 3.9, "100 K": 7.0, "200 K": 10.7, "298 K": 13.3, "600 K": 17.7, "1000 K": 20.5}, "isochoric_specific_heat_at_298_K_J_per_g_K": 0.805, "mean_on_site_force_constant_N_per_m": {"Cd": 90, "C": 773, "N": 782, "H": 261, "S": 215}, "rms_displacement_along_one_axis_at_298_K_Å": null, "rms_displacement_along_one_axis_at_0_K_Å": null, "rms_displacement_by_axis_at_298_K_Å": null}, "ground_state": {"method": "r²SCAN+rVV10", "program": "dft", "energy_above_hull_meV_per_atom": 86, "magnetic_order": "none"}, "notes_on_the_results": {"notes": ["No mode is imaginary at the wavevectors that were calculated. Between them the interpolation dips to 16i cm⁻¹ in a few modes, which is probably its own error. Calculated directly at q = (1/6, 1/6, 0), where it gave 15i, the lowest mode is 24 cm⁻¹.", "The zone's boundary is listed only where a wave doubles the cell. The softest mode there has 52% of its kinetic energy on Cd, 26% on S and 14% on N. Cd moves furthest.", "The displacements are unsettled and may be far off, and the sums at 50 to 200 K are less sure than the rest, since they rest on the longest waves, which the interpolation makes too soft.", "A mode at Γ or on the zone's boundary is too soft, beside the calculation's noise, to be sure of its frequency or that it's real."]}, "run_times": {"this_property": ["r²SCAN+rVV10 single point, 361 runs: from 6 s (23 atoms, 48 k-points) to 95 s (138 atoms, 9 k-points) on 16 vCPUs, summing to 2.0 h.", "r²SCAN DFPT permittivity and Born charges with their ground state (23 atoms, 30 k-points, further k-points of its own for the field's response): 14 s on 16 vCPUs (Intel Xeon).", "phonopy, phonon spectrum and thermal properties from given force constants (23 atoms): 12 s on 4 vCPUs (AMD EPYC).", "phonopy, phonon density of states from given force constants (23 atoms): 5 s on 4 vCPUs (AMD EPYC).", "phonopy, phonon dispersion from given force constants (23 atoms): 2 s on 4 vCPUs (AMD EPYC).", "Together these used 32 vCPU-hours."]}}